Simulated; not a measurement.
{"title": "Ligand's decomposition on a metal, on bare Co(0001): first OMe is adsorbed alone; and in this step it breaks at its O–C bond", "sort": "ligand's decomposition on a metal", "process": "Steps of this sort occur in chemical vapour and atomic layer deposition. These molecules and this surface are one of many combinations that were calculated for comparison, and need not be a working process.", "equation": "OMe* → O* + CH₃*", "notation": "A star marks what is bound to the surface.", "surface": "bare Co(0001), carrying the product of MeOH → OMe* + H", "molecules": ["MeOH, methanol"], "series": [{"series": "on several surfaces: first OMe is adsorbed alone; and in this step it breaks at its O–C bond", "what_changes": "the surface", "here": "bare Co(0001)"}], "method": {"slab": "The slab was cut from the bulk crystal, with 4 atomic layers. The lowest 2 are held at the bulk's places. The cell has r²SCAN+rVV10's own lattice constants. For this record DFT relaxed all but the 32 held atoms of the slab's 69 (Co₆₄CH₃O), in a periodic cell of 9.85 by 9.85 Å at 120° (0.84 nm²) that is 22.5 Å high.", "dft": "Plane-wave PAW DFT in our DFT code, with a cutoff of 540 eV (around which the plane waves fade out), a 3×3 mesh of k-points shifted from Γ by 0.5 and 0.5 of a step, Gaussian smearing of 0.2 eV and a dipole correction. Structures were converged on r²SCAN+rVV10's own forces, to 0.03 eV/Å unless a doubt says otherwise, by our optimiser, in which a learned potential only chooses the next point. Each energy is then a single point with a search for lower electronic states, magnetic ones included. That search keeps the metal's magnetic order.", "search": "Paths were searched with the potential PET-MAD (PET-MAD-S 1.6, learned from r²SCAN without spin), with D3(BJ) added. From 3 choices of reacting atoms it relaxed 199 poses with the bonds half made, tried to climb from 13 of them to saddles, and drove the bonds from 20 other starts, and found 33 paths, repeats included. A second learned potential made 132 further searches for saddles. The path that is given began as the second potential's proposal. 5 of the lowest paths were then tried in DFT. The record gives one that runs downhill from the gas if there is one, and otherwise the lowest, preferring those without side reactions. Each saddle has a negative curvature in DFT, and was followed down on both sides. A lower path, or another reaction altogether, may exist. For the product, DFT also began from a like step's form, with this step's elements put in and relaxed on a learned potential.", "zero_point_terms": "They are harmonic, from the vibrations of 8 atoms at and around the reacting bonds, with all the others held. Each is for r²SCAN+rVV10's own states, and needn't suit a method whose value is between others."}, "known_errors": ["This sort of step hasn't been checked against measurements. Where 17 of our saddles' energies from the gas were set against experiments, mostly for small molecules on silicon and metals, r²SCAN+rVV10 was off by 0.38 eV on average (70% of their mean size), and too low in 16. On the same structures the error was 0.30 eV (55%) in rev-vdW-DF2, 0.28 eV (51%) in RPBE.", "In 97 random steps of this kind, searched with one potential, a second search with twice the tries found a path more than 0.1 eV lower, or one with no barrier, in 16, where barriers averaged 0.9 eV. Three slower ones hadn't ended, and neither search can find a mechanism that wasn't among its routes.", "On our structures, mostly of non-metals, VASP's single points repeated 133 of r²SCAN+rVV10's barriers to 0.008 eV on average (1% of their mean size), and 159 reaction energies to 0.012 eV (1%). A finer k-mesh moved such values by under 0.01 eV on average (under 1%), and by 0.17 eV at most.", "Energies are electronic ones, extrapolated to no smearing, with no zero-point, thermal or entropy terms and no spin–orbit coupling. They hold for this slab and coverage, and the slab's size wasn't varied for this case."], "reacting_bonds": {"site_and_mechanism": "with the ligand's C brought to a Co atom bonded to nine Co and one O", "bonds_to_break": ["O66–C65"], "pairs_that_the_search_drew_together": ["C65–Co52"], "bonds_free_to_break_or_stay": ["O66–Co52", "O66–Co53", "O66–Co56"]}, "outcome": "One saddle was found on the path.", "values": [{"quantity": "barrier", "definition": "The energy of the saddle less that of the surface before the step.", "eV": {"r²SCAN+rVV10": 1.57, "rev-vdW-DF2": 1.37, "RPBE": 1.44}, "agreement": "The slab's 2 methods with dispersion span 0.20 eV, or 13% of r²SCAN+rVV10's value.", "zero_point_term_to_add_eV": {"r²SCAN+rVV10": -0.12}}, {"quantity": "reverse barrier", "definition": "The energy of the saddle less that of the path's end.", "eV": {"r²SCAN+rVV10": 1.8, "rev-vdW-DF2": 1.68, "RPBE": 1.55}, "agreement": "The slab's 2 methods with dispersion span 0.12 eV, or 7% of r²SCAN+rVV10's value.", "zero_point_term_to_add_eV": {"r²SCAN+rVV10": 0.01}}, {"quantity": "reaction energy", "definition": "The energy of the path's end less that of the surface before the step. It's negative where the step releases energy. The product is the minimum in which this path ends, and may not be the lowest.", "eV": {"r²SCAN+rVV10": -0.24, "rev-vdW-DF2": -0.31, "RPBE": -0.11}, "zero_point_term_to_add_eV": {"r²SCAN+rVV10": -0.13}}, {"quantity": "reaction energy to the lowest product found", "definition": "The same equation's energy, to the lowest product found, which DFT relaxed from a form that this or a like step had reached. This case's series take this value. In it C65 is bonded to H68, H67, H69, Co51, Co62 and Co63; O66 is bonded to Co52, Co56 and Co53.", "eV": {"r²SCAN+rVV10": -0.41, "rev-vdW-DF2": -0.48, "RPBE": -0.25}}], "rate_constants": {"about": "log₁₀ of rates in s⁻¹ over one saddle at one site, by harmonic transition-state theory. Each takes its method's energies, and r²SCAN+rVV10's quantum vibrations of the atoms that the zero-point terms cover, with those under 50 cm⁻¹ raised to that. The spread is that of the methods with dispersion. It isn't the whole error, since tunnelling, other paths, anharmonic motion and the other atoms' entropy are left out. None is given where a barrier is too low for the theory, or from a molecule that the method binds by under 3kT. They haven't been checked against measurements, and aren't rates of growth or etching.", "tables": [{"of": "From the surface before the step over the saddle.", "rates": [{"celsius": 100, "log10_per_second": {"r²SCAN+rVV10": -6.8, "rev-vdW-DF2": -4.1, "RPBE": -5.1}, "spread_in_decades": 2.7}, {"celsius": 200, "log10_per_second": {"r²SCAN+rVV10": -2.6, "rev-vdW-DF2": -0.4, "RPBE": -1.2}, "spread_in_decades": 2.2}, {"celsius": 300, "log10_per_second": {"r²SCAN+rVV10": 0.2, "rev-vdW-DF2": 2.0, "RPBE": 1.3}, "spread_in_decades": 1.8}, {"celsius": 400, "log10_per_second": {"r²SCAN+rVV10": 2.2, "rev-vdW-DF2": 3.7, "RPBE": 3.1}, "spread_in_decades": 1.5}]}, {"of": "Backwards from the path's end over the saddle.", "rates": [{"celsius": 100, "log10_per_second": {"r²SCAN+rVV10": -11.3, "rev-vdW-DF2": -9.6, "RPBE": -7.8}, "spread_in_decades": 1.7}, {"celsius": 200, "log10_per_second": {"r²SCAN+rVV10": -6.0, "rev-vdW-DF2": -4.7, "RPBE": -3.3}, "spread_in_decades": 1.3}, {"celsius": 300, "log10_per_second": {"r²SCAN+rVV10": -2.6, "rev-vdW-DF2": -1.5, "RPBE": -0.3}, "spread_in_decades": 1.1}, {"celsius": 400, "log10_per_second": {"r²SCAN+rVV10": -0.2, "rev-vdW-DF2": 0.7, "RPBE": 1.7}, "spread_in_decades": 0.9}]}]}, "states": {"about": "All of these are r²SCAN+rVV10's, unless a key names another method. An atom's number is its place in the cell, and a bonded neighbour is any atom within about 1.3 times the sum of the covalent radii, which at a saddle can be a mere contact. Energies count from the surface before the step, with any arriving gas far away. An imaginary wavenumber is from DFT's curvature along a direction that the optimiser's model gave, so its size is a lower limit. Stiff vibrations are the harmonic ones above 1300 cm⁻¹, of the atoms around the reacting bonds alone. Atoms' moments are Hirshfeld's. A d band's centre is taken from 10 eV below the Fermi level to 5 eV above. The dipole is the whole cell's, and is positive where its positive end is on top.", "in_order": [{"state": "the surface before the step", "is": "a minimum", "energy_eV": 0.0, "lengths_Å": {"O66–C65": 1.43, "C65–Co52": 3.11, "O66–Co52": 1.98, "O66–Co53": 1.98, "O66–Co56": 1.98}, "stiff_vibrations_per_cm": [1457, 1480, 1481, 3006, 3090, 3091], "bonded_neighbours_Å": {"Co52": "O66 1.98, 9 Co at 2.42 to 2.56", "Co53": "O66 1.98, 9 Co at 2.42 to 2.57", "Co56": "O66 1.98, 9 Co at 2.42 to 2.57", "C65": "H68 1.09, H67 1.09, H69 1.09, O66 1.43", "O66": "C65 1.43, Co52 1.98, Co56 1.98, Co53 1.98"}, "bader_charges_e": {"Co52": 0.19, "Co53": 0.19, "Co56": 0.19, "C65": 0.53, "O66": -1.18}, "moments_muB": {"cell": 114.95, "Co52": 1.84, "Co53": 1.84, "Co56": 1.84, "C65": 0.01, "O66": 0.12}, "work_function_eV": 4.48, "d_band_centres_from_the_fermi_level_eV": {"Co52": -1.78, "Co53": -1.78, "Co56": -1.78}, "cell's_moment_by_method_muB": {"r²SCAN+rVV10": 114.9, "rev-vdW-DF2": 106.7, "RPBE": 107.7}, "dipole_e_Å": 0.32}, {"state": "the path's start", "is": "a minimum", "energy_eV": 0.0, "lengths_Å": {"O66–C65": 1.43, "C65–Co52": 3.12, "O66–Co52": 1.98, "O66–Co53": 1.98, "O66–Co56": 1.98}}, {"state": "the saddle", "is": "a saddle", "energy_eV": 1.57, "lengths_Å": {"O66–C65": 1.94, "C65–Co52": 2.33, "O66–Co52": 1.94, "O66–Co53": 1.89, "O66–Co56": 1.89}, "imaginary_wavenumber_per_cm": 648, "stiff_vibrations_per_cm": [1399, 1413, 3008, 3173, 3253], "bonded_neighbours_Å": {"Co52": "O66 1.94, C65 2.33, 9 Co at 2.44 to 2.55", "Co53": "O66 1.89, 9 Co at 2.42 to 2.58", "Co56": "O66 1.89, 9 Co at 2.42 to 2.58", "C65": "H69 1.08, H67 1.08, H68 1.09, Co52 2.33", "O66": "Co53 1.89, Co56 1.89, Co52 1.94"}, "bader_charges_e": {"Co52": 0.23, "Co53": 0.23, "Co56": 0.23, "C65": -0.01, "O66": -0.96}, "moments_muB": {"cell": 114.7, "Co52": 1.71, "Co53": 1.82, "Co56": 1.83, "C65": -0.18, "O66": 0.14}, "work_function_eV": 4.61, "dipole_e_Å": 0.26}, {"state": "the path's end", "is": "a minimum", "energy_eV": -0.24, "lengths_Å": {"O66–C65": 3.17, "C65–Co52": 2.25, "O66–Co52": 1.93, "O66–Co53": 1.84, "O66–Co56": 1.84}, "stiff_vibrations_per_cm": [1357, 1390, 2859, 2904, 3030], "bonded_neighbours_Å": {"Co52": "O66 1.93, C65 2.25, 9 Co at 2.41 to 2.54", "Co53": "O66 1.84, 9 Co at 2.43 to 2.56", "Co56": "O66 1.84, 9 Co at 2.43 to 2.56", "C65": "H69 1.10, H67 1.11, H68 1.11, Co63 2.14, Co64 2.14, Co52 2.25", "O66": "Co53 1.84, Co56 1.84, Co52 1.93"}, "bader_charges_e": {"Co52": 0.36, "Co53": 0.26, "Co56": 0.27, "C65": -0.48, "O66": -1.02}, "moments_muB": {"cell": 115.09, "Co52": 1.82, "Co53": 1.82, "Co56": 1.83, "C65": 0.0, "O66": 0.24}, "work_function_eV": 4.84, "dipole_e_Å": 0.15, "other_bonds_since_the_reactants": "Co63–C65 and Co64–C65 formed"}]}, "structures": {"about": "Positions in Å of the reacting groups and the atoms that hold them, with the vacuum along +z. The slab is periodic in its plane, so two bonded atoms may be printed a cell apart. The minima and saddles are r²SCAN+rVV10's.", "the path's start": "Co52 -2.52 7.08 12.07; Co53 -1.24 9.30 12.07; Co56 0.05 7.08 12.06; Co63 -3.70 4.98 11.98; Co64 -4.93 7.11 11.98; C65 -1.22 7.83 14.80; O66 -1.23 7.82 13.37; H67 -0.33 8.36 15.15; H68 -2.12 8.33 15.17; H69 -1.20 6.79 15.16", "the saddle": "Co52 -2.51 7.09 12.17; Co53 -1.25 9.30 12.05; Co56 0.04 7.07 12.05; Co63 -3.70 4.97 11.96; Co64 -4.94 7.12 11.96; C65 -2.44 7.12 14.50; O66 -1.13 7.88 13.29; H67 -2.61 8.09 14.96; H68 -3.37 6.60 14.25; H69 -1.69 6.50 14.96", "the path's end": "Co52 -2.51 7.09 12.11; Co53 -1.25 9.29 12.06; Co56 0.03 7.08 12.06; Co63 -3.70 4.99 12.06; Co64 -4.92 7.10 12.06; C65 -3.85 6.31 13.73; O66 -1.15 7.88 13.22; H67 -4.78 6.79 14.12; H68 -3.89 5.27 14.10; H69 -3.01 6.80 14.23"}, "run_times": ["search for the lowest product with the learned potential PET-MAD and D3(BJ), 2 runs (69 to 70 atoms): 255 to 342 s each on 16 vCPUs (AMD EPYC).", "first guesses at the step's saddles with the learned potential PET-MAD and D3(BJ), 2 runs (69 to 70 atoms): 168 to 308 s each on 16 vCPUs (Intel Xeon).", "relaxations with a learned potential, and not DFT, 2 runs (69 atoms): 22 to 30 s each on one shared H100.", "checks of the proposed structures with the learned potential PET-MAD and D3(BJ), 3 runs (69 to 70 atoms): 23 to 62 s each on 8 vCPUs (Intel Xeon).", "r²SCAN+rVV10 relaxation in our DFT code, with the learned potential PET-OMat choosing the steps (64 atoms): 409 s on 16 vCPUs (AMD EPYC).", "r²SCAN+rVV10 single point in our DFT code, with a search for lower electronic states, 12 runs (64 to 69 atoms): 317 to 1,183 s each on 16 vCPUs (AMD EPYC, AMD EPYC 9755, Intel Xeon, Intel Xeon 6975P-C, Intel Xeon Platinum 8259CL).", "r²SCAN+rVV10 relaxation of a molecule in our DFT code, with the learned potential PET-MAD choosing the steps (6 atoms): 16 s on 8 vCPUs (AMD EPYC).", "r²SCAN+rVV10 single point of a molecule in our DFT code, with a search for lower electronic states (6 atoms): 18 s on 8 vCPUs (AMD EPYC).", "r²SCAN+rVV10 relaxation in our DFT code, with the learned potential PET-MAD choosing the steps, 8 runs (69 atoms): 384 to 1,760 s each on 16 vCPUs (AMD EPYC, Intel Xeon, Intel Xeon 6975P-C).", "search for the step's paths with the learned potential PET-MAD and D3(BJ) (69 atoms): 1,561 s on 16 vCPUs (Intel Xeon).", "searches for saddles and their ends with a learned potential, and not DFT, 3 runs (69 atoms): 9 to 118 s each on one shared H100.", "turning groups about their bonds, with no energies: 2 s on 4 vCPUs (AMD EPYC).", "r²SCAN+rVV10 search for saddles and their ends in our DFT code, with the learned potential PET-MAD choosing the steps (69 atoms): 5,839 s on 16 vCPUs (AMD EPYC).", "rev-vdW-DF2 single point in our DFT code, with a search for lower electronic states, 2 runs (69 atoms): 285 to 470 s each on 16 vCPUs (AMD EPYC 9755).", "RPBE single point in our DFT code, with a search for lower electronic states, 2 runs (69 atoms): 212 to 465 s each on 16 vCPUs (AMD EPYC 9755, Intel Xeon).", "rev-vdW-DF2 single points on 2 structures in our DFT code, with a search for lower electronic states (69 atoms): 568 s on 16 vCPUs (AMD EPYC 9755).", "RPBE single points on 2 structures in our DFT code, with a search for lower electronic states (69 atoms): 392 s on 16 vCPUs (Intel Xeon).", "r²SCAN+rVV10 force constants by finite differences in our DFT code, 3 runs (69 atoms): 2,690 to 3,650 s each on 16 vCPUs (AMD EPYC, AMD EPYC 9755, Intel Xeon)."]}